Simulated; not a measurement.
{"material": "amorphous Ta₀.₆Zr₀.₄O₂.₃ on GaN", "family": "amorphous insulators on GaN and silicon carbide", "design": {"channel": "GaN", "host": "Ta", "guest": "Zr", "share": 0.4, "nitrogen": 0}, "what": "one periodic stack of amorphous Ta₀.₆Zr₀.₄O₂.₃ and GaN(0001), with two interfaces", "formula": "Ga120Ta18Zr12H18N120O78", "method": "Quenched from the melt with the learned potential PET-MAD, and partly relaxed in r²SCAN with the channel's inner planes held. The barriers use this stack's line-up, HSE06 edges for the channel, and dielectric-dependent PBE0 edges for the vibrating glass. The channel is two mirrored halves, whose backs are capped with hydrogen and face each other across a gap.", "check_against_measurements": {"summary": "Barriers for holes were compared with 18 photoemission values from three groups, mostly of simple oxides on GaN. A change of insulator within one group's values was 0.63 eV off, against 1.03 eV for predicting no change, but among the metal oxides alone it was hardly better than predicting no change. Barriers for electrons failed the same check (1.6 eV off, no better than no change), and oxynitrides, the interface's own dipole and the other properties are unchecked.", "properties": {"barrier for holes": {"bar": "missed, with an error in a change of 0.63 eV, where 0.5 was allowed and predicting no change gives 1.03", "least_change_taken_as_resolved": "0.65 eV"}}, "failed": {"barrier for electrons": "an error in a change of 1.63 eV, against a bar of 0.50 and 1.60 for predicting no change"}}, "known_limit": "Against 12 measured cases on GaN and SiC, ten of this method's conduction edges were within about 0.8 eV, as often high as low. MgO's was about 3 eV too low, and that of an oxide of Al and Ti 1.5 eV too high. So a change in the barrier for electrons between insulators was no better than predicting none.", "caveats": ["By our own rule, a cell is partly crystallised if its cations' strongest Bragg peak is over half a perfect crystal's. Glassy ones have 0.15 to 0.4 of it, and some lie between.", "The hybrid's gaps of these glasses can miss those of real films by about 2 eV either way. Silica's is 9.9 eV against a measured 8.9 (Afanas'ev and Stesmans, 2000), and MgO's barriers on GaN are 2.3 eV for holes and 0.1 for electrons, against a measured 1.2 and 2.8 (Supardan and colleagues, 2019)."], "against_photoemission": "This very pair wasn't compared. In the check's Ta₂O₅ on GaN, the insulator's conduction edge over the channel's valence edge is 0.78 eV above one group's measured value, and the barrier for holes is 0.44 eV above one group's measured value. This design may miss by another amount.", "quench_ps": 13.8, "partly_crystallised": false, "strongest_bragg_peak_of_the_cations": 0.368, "barriers_ev": {"electrons": 1.329, "holes": 1.005}, "r2scan_gap_at_one_k_point_ev": 2.422, "largest_force_left_ev_angstrom": 0.066, "structure_from_learned_potential": {"lattice_angstrom": [[9.567, 5.524, 0.0], [-9.567, 5.524, 0.0], [0.0, 0.0, 46.816]], "sites_fractional": [["Ga", 0.0055, 0.5115, 0.601], ["Ga", 0.1685, 0.8391, 0.5958], ["Ga", 0.0006, 0.0032, 0.5962], ["Ga", 0.1704, 0.3366, 0.5972], ["Ga", 0.3353, 0.6692, 0.5977], ["Ga", 0.3361, 0.1713, 0.6006], ["Ga", 0.5024, 0.5035, 0.5986], ["Ga", 0.6683, 0.8379, 0.5986], ["Ga", 0.499, 0.0014, 0.5997], ["Ga", 0.6746, 0.3388, 0.6033], ["Ga", 0.8379, 0.6734, 0.6009], ["Ga", 0.8359, 0.1741, 0.5991], ["N", 0.1698, 0.671, 0.5847], ["N", 0.3372, 0.0072, 0.5853], ["N", 0.1705, 0.1689, 0.5844], ["N", 0.336, 0.5035, 0.5848], ["N", 0.5016, 0.837, 0.5852], ["N", 0.5076, 0.3369, 0.5869], ["N", 0.6701, 0.6697, 0.5861], ["N", 0.8326, 0.0064, 0.5847], ["N", 0.6665, 0.1699, 0.5872], ["N", 0.8356, 0.5058, 0.5869], ["N", 0.9984, 0.8358, 0.5842], ["N", 0.0038, 0.3426, 0.5859], ["Ga", 0.1663, 0.666, 0.5435], ["Ga", 0.3346, 0.0019, 0.5438], ["Ga", 0.1679, 0.1668, 0.5434], ["Ga", 0.3339, 0.5005, 0.5434], ["Ga", 0.5004, 0.8341, 0.5438], ["Ga", 0.5018, 0.3335, 0.5449], ["Ga", 0.6677, 0.6669, 0.5442], ["Ga", 0.8327, 0.001, 0.5435], ["Ga", 0.6665, 0.1676, 0.5448], ["Ga", 0.8331, 0.5005, 0.545], ["Ga", 0.9987, 0.8327, 0.5431], ["Ga", 0.0004, 0.335, 0.5441], ["N", 0.0, 0.5, 0.5302], ["N", 0.1667, 0.8333, 0.5302], ["N", 0.0, 0.0, 0.5302], ["N", 0.1667, 0.3333, 0.5302], ["N", 0.3333, 0.6667, 0.5302], ["N", 0.3333, 0.1667, 0.5302], ["N", 0.5, 0.5, 0.5302], ["N", 0.6667, 0.8333, 0.5302], ["N", 0.5, 0.0, 0.5302], ["N", 0.6667, 0.3333, 0.5302], ["N", 0.8333, 0.6667, 0.5302], ["N", 0.8333, 0.1667, 0.5302], ["Ga", 0.0, 0.5, 0.4884], ["Ga", 0.1667, 0.8333, 0.4884], ["Ga", 0.0, 0.0, 0.4884], ["Ga", 0.1667, 0.3333, 0.4884], ["Ga", 0.3333, 0.6667, 0.4884], ["Ga", 0.3333, 0.1667, 0.4884], ["Ga", 0.5, 0.5, 0.4884], ["Ga", 0.6667, 0.8333, 0.4884], ["Ga", 0.5, 0.0, 0.4884], ["Ga", 0.6667, 0.3333, 0.4884], ["Ga", 0.8333, 0.6667, 0.4884], ["Ga", 0.8333, 0.1667, 0.4884], ["N", 0.1667, 0.6667, 0.4747], ["N", 0.3333, 1.0, 0.4747], ["N", 0.1667, 0.1667, 0.4747], ["N", 0.3333, 0.5, 0.4747], ["N", 0.5, 0.8333, 0.4747], ["N", 0.5, 0.3333, 0.4747], ["N", 0.6667, 0.6667, 0.4747], ["N", 0.8333, 1.0, 0.4747], ["N", 0.6667, 0.1667, 0.4747], ["N", 0.8333, 0.5, 0.4747], ["N", 0.0, 0.8333, 0.4747], ["N", 1.0, 0.3333, 0.4747], ["Ga", 0.1667, 0.6667, 0.4329], ["Ga", 0.3333, 1.0, 0.4329], ["Ga", 0.1667, 0.1667, 0.4329], ["Ga", 0.3333, 0.5, 0.4329], ["Ga", 0.5, 0.8333, 0.4329], ["Ga", 0.5, 0.3333, 0.4329], ["Ga", 0.6667, 0.6667, 0.4329], ["Ga", 0.8333, 1.0, 0.4329], ["Ga", 0.6667, 0.1667, 0.4329], ["Ga", 0.8333, 0.5, 0.4329], ["Ga", 0.0, 0.8333, 0.4329], ["Ga", 1.0, 0.3333, 0.4329], ["N", 0.0, 0.5, 0.4192], ["N", 0.1667, 0.8333, 0.4192], ["N", 0.0, 0.0, 0.4192], ["N", 0.1667, 0.3333, 0.4192], ["N", 0.3333, 0.6667, 0.4192], ["N", 0.3333, 0.1667, 0.4192], ["N", 0.5, 0.5, 0.4192], ["N", 0.6667, 0.8333, 0.4192], ["N", 0.5, 0.0, 0.4192], ["N", 0.6667, 0.3333, 0.4192], ["N", 0.8333, 0.6667, 0.4192], ["N", 0.8333, 0.1667, 0.4192], ["Ga", 0.0, 0.5, 0.3774], ["Ga", 0.1667, 0.8333, 0.3774], ["Ga", 0.0, 0.0, 0.3774], ["Ga", 0.1667, 0.3333, 0.3774], ["Ga", 0.3333, 0.6667, 0.3774], ["Ga", 0.3333, 0.1667, 0.3774], ["Ga", 0.5, 0.5, 0.3774], ["Ga", 0.6667, 0.8333, 0.3774], ["Ga", 0.5, 0.0, 0.3774], ["Ga", 0.6667, 0.3333, 0.3774], ["Ga", 0.8333, 0.6667, 0.3774], ["Ga", 0.8333, 0.1667, 0.3774], ["N", 0.1667, 0.6667, 0.3637], ["N", 0.3333, 1.0, 0.3637], ["N", 0.1667, 0.1667, 0.3637], ["N", 0.3333, 0.5, 0.3637], ["N", 0.5, 0.8333, 0.3637], ["N", 0.5, 0.3333, 0.3637], ["N", 0.6667, 0.6667, 0.3637], ["N", 0.8333, 1.0, 0.3637], ["N", 0.6667, 0.1667, 0.3637], ["N", 0.8333, 0.5, 0.3637], ["N", 0.0, 0.8333, 0.3637], ["N", 1.0, 0.3333, 0.3637], ["H", 0.3333, 1.0, 0.342], ["H", 0.1667, 0.1667, 0.342], ["H", 0.3333, 0.5, 0.342], ["H", 0.5, 0.8333, 0.342], ["H", 0.6667, 0.6667, 0.342], ["H", 0.6667, 0.1667, 0.342], ["H", 0.8333, 0.5, 0.342], ["H", 0.0, 0.8333, 0.342], ["H", 1.0, 0.3333, 0.342], ["Ga", 0.9978, 0.4967, 0.0001], ["Ga", 0.1668, 0.8329, 0.0003], ["Ga", 0.0033, 0.0003, 0.0019], ["Ga", 0.1646, 0.3308, 0.9998], ["Ga", 0.3373, 0.6648, 0.9971], ["Ga", 0.3332, 0.1678, 0.0015], ["Ga", 0.4997, 0.4981, 0.0004], ["Ga", 0.6683, 0.8377, 0.9996], ["Ga", 0.4976, 0.0005, 0.001], ["Ga", 0.6643, 0.3343, 0.9991], ["Ga", 0.8337, 0.6678, 0.0012], ["Ga", 0.8325, 0.1676, 0.0], ["N", 0.1688, 0.6643, 0.0119], ["N", 0.3317, 0.9993, 0.014], ["N", 0.1675, 0.1681, 0.015], ["N", 0.3317, 0.4973, 0.0131], ["N", 0.4993, 0.8334, 0.0134], ["N", 0.5016, 0.3345, 0.0146], ["N", 0.6666, 0.6695, 0.0131], ["N", 0.8349, 0.0012, 0.0136], ["N", 0.6655, 0.1689, 0.0134], ["N", 0.8321, 0.4995, 0.014], ["N", 0.0005, 0.8317, 0.0143], ["N", 0.9988, 0.332, 0.0136], ["Ga", 0.1676, 0.666, 0.0545], ["Ga", 0.3332, 0.0, 0.0556], ["Ga", 0.1672, 0.1675, 0.0559], ["Ga", 0.3329, 0.4996, 0.0549], ["Ga", 0.4995, 0.8327, 0.055], ["Ga", 0.5009, 0.3338, 0.0557], ["Ga", 0.6666, 0.6672, 0.0552], ["Ga", 0.8333, 0.0001, 0.0554], ["Ga", 0.6667, 0.1676, 0.0552], ["Ga", 0.8329, 0.4994, 0.0554], ["Ga", 0.0003, 0.8329, 0.0558], ["Ga", 1.0, 0.333, 0.0553], ["N", 0.0, 0.5, 0.0691], ["N", 0.1667, 0.8333, 0.0691], ["N", 0.0, 0.0, 0.0691], ["N", 0.1667, 0.3333, 0.0691], ["N", 0.3333, 0.6667, 0.0691], ["N", 0.3333, 0.1667, 0.0691], ["N", 0.5, 0.5, 0.0691], ["N", 0.6667, 0.8333, 0.0691], ["N", 0.5, 0.0, 0.0691], ["N", 0.6667, 0.3333, 0.0691], ["N", 0.8333, 0.6667, 0.0691], ["N", 0.8333, 0.1667, 0.0691], ["Ga", 0.0, 0.5, 0.111], ["Ga", 0.1667, 0.8333, 0.111], ["Ga", 0.0, 0.0, 0.111], ["Ga", 0.1667, 0.3333, 0.111], ["Ga", 0.3333, 0.6667, 0.111], ["Ga", 0.3333, 0.1667, 0.111], ["Ga", 0.5, 0.5, 0.111], ["Ga", 0.6667, 0.8333, 0.111], ["Ga", 0.5, 0.0, 0.111], ["Ga", 0.6667, 0.3333, 0.111], ["Ga", 0.8333, 0.6667, 0.111], ["Ga", 0.8333, 0.1667, 0.111], ["N", 0.1667, 0.6667, 0.1246], ["N", 0.3333, 1.0, 0.1246], ["N", 0.1667, 0.1667, 0.1246], ["N", 0.3333, 0.5, 0.1246], ["N", 0.5, 0.8333, 0.1246], ["N", 0.5, 0.3333, 0.1246], ["N", 0.6667, 0.6667, 0.1246], ["N", 0.8333, 1.0, 0.1246], ["N", 0.6667, 0.1667, 0.1246], ["N", 0.8333, 0.5, 0.1246], ["N", 0.0, 0.8333, 0.1246], ["N", 1.0, 0.3333, 0.1246], ["Ga", 0.1667, 0.6667, 0.1664], ["Ga", 0.3333, 1.0, 0.1664], ["Ga", 0.1667, 0.1667, 0.1664], ["Ga", 0.3333, 0.5, 0.1664], ["Ga", 0.5, 0.8333, 0.1664], ["Ga", 0.5, 0.3333, 0.1664], ["Ga", 0.6667, 0.6667, 0.1664], ["Ga", 0.8333, 1.0, 0.1664], ["Ga", 0.6667, 0.1667, 0.1664], ["Ga", 0.8333, 0.5, 0.1664], ["Ga", 0.0, 0.8333, 0.1664], ["Ga", 1.0, 0.3333, 0.1664], ["N", 0.0, 0.5, 0.1801], ["N", 0.1667, 0.8333, 0.1801], ["N", 0.0, 0.0, 0.1801], ["N", 0.1667, 0.3333, 0.1801], ["N", 0.3333, 0.6667, 0.1801], ["N", 0.3333, 0.1667, 0.1801], ["N", 0.5, 0.5, 0.1801], ["N", 0.6667, 0.8333, 0.1801], ["N", 0.5, 0.0, 0.1801], ["N", 0.6667, 0.3333, 0.1801], ["N", 0.8333, 0.6667, 0.1801], ["N", 0.8333, 0.1667, 0.1801], ["Ga", 0.0, 0.5, 0.2219], ["Ga", 0.1667, 0.8333, 0.2219], ["Ga", 0.0, 0.0, 0.2219], ["Ga", 0.1667, 0.3333, 0.2219], ["Ga", 0.3333, 0.6667, 0.2219], ["Ga", 0.3333, 0.1667, 0.2219], ["Ga", 0.5, 0.5, 0.2219], ["Ga", 0.6667, 0.8333, 0.2219], ["Ga", 0.5, 0.0, 0.2219], ["Ga", 0.6667, 0.3333, 0.2219], ["Ga", 0.8333, 0.6667, 0.2219], ["Ga", 0.8333, 0.1667, 0.2219], ["N", 0.1667, 0.6667, 0.2356], ["N", 0.3333, 1.0, 0.2356], ["N", 0.1667, 0.1667, 0.2356], ["N", 0.3333, 0.5, 0.2356], ["N", 0.5, 0.8333, 0.2356], ["N", 0.5, 0.3333, 0.2356], ["N", 0.6667, 0.6667, 0.2356], ["N", 0.8333, 1.0, 0.2356], ["N", 0.6667, 0.1667, 0.2356], ["N", 0.8333, 0.5, 0.2356], ["N", 0.0, 0.8333, 0.2356], ["N", 1.0, 0.3333, 0.2356], ["H", 0.3333, 1.0, 0.2574], ["H", 0.1667, 0.1667, 0.2574], ["H", 0.3333, 0.5, 0.2574], ["H", 0.5, 0.8333, 0.2574], ["H", 0.6667, 0.6667, 0.2574], ["H", 0.6667, 0.1667, 0.2574], ["H", 0.8333, 0.5, 0.2574], ["H", 0.0, 0.8333, 0.2574], ["H", 1.0, 0.3333, 0.2574], ["O", 0.3182, 0.4582, 0.6895], ["Ta", 0.9914, 0.8587, 0.8358], ["Ta", 0.3397, 0.0735, 0.8729], ["O", 0.5135, 0.5001, 0.9608], ["O", 0.1155, 0.4944, 0.7225], ["O", 0.3321, 0.6741, 0.6373], ["O", 0.6516, 0.6788, 0.6981], ["O", 0.4076, 0.7958, 0.8429], ["Zr", 0.6732, 0.2883, 0.8773], ["O", 0.4762, 0.214, 0.8999], ["O", 0.265, 0.0054, 0.7763], ["O", 0.6626, 0.359, 0.9588], ["O", 0.8693, 0.2101, 0.6385], ["O", 0.8746, 0.0083, 0.6838], ["Zr", 0.9016, 0.1587, 0.8426], ["Zr", 0.4543, 0.3213, 0.9337], ["O", 0.8184, 0.2689, 0.856], ["Ta", 0.0058, 0.1684, 0.6565], ["O", 0.7176, 0.7312, 0.9085], ["O", 0.5424, 0.5937, 0.7463], ["O", 0.3476, 0.1991, 0.6395], ["Ta", 0.0015, 0.0133, 0.7163], ["O", 0.8524, 0.7382, 0.861], ["O", 0.1548, 0.1968, 0.6838], ["Ta", 0.2783, 0.337, 0.8328], ["O", 0.2421, 0.3677, 0.7484], ["O", 0.034, 0.0066, 0.9634], ["O", 0.6478, 0.1008, 0.9051], ["O", 0.0159, 0.3309, 0.679], ["O", 0.0387, 0.9238, 0.9101], ["Ta", 0.5371, 0.7434, 0.7247], ["O", 0.2933, 0.9205, 0.9009], ["Zr", 0.7806, 0.8064, 0.666], ["O", 0.3608, 0.6761, 0.7384], ["O", 0.8928, 0.9089, 0.7459], ["O", 0.9042, 0.8811, 0.8037], ["O", 0.3051, 0.5191, 0.8069], ["Ta", 0.1601, 0.8093, 0.7778], ["O", 0.9757, 0.0107, 0.6347], ["O", 0.1801, 0.9404, 0.8513], ["O", 0.0439, 0.7533, 0.8098], ["O", 0.4815, 0.4951, 0.9064], ["Ta", 0.0411, 0.7405, 0.6648], ["Ta", 0.8385, 0.5129, 0.9419], ["O", 0.3743, 0.6545, 0.9593], ["Ta", 0.3853, 0.8187, 0.6624], ["O", 0.0067, 0.5453, 0.6401], ["Ta", 0.4651, 0.6785, 0.8275], ["Zr", 0.295, 0.1943, 0.7608], ["O", 0.9895, 0.8543, 0.6871], ["O", 0.9483, 0.5726, 0.6881], ["O", 0.484, 0.3205, 0.7466], ["O", 0.5043, 0.0031, 0.9611], ["Zr", 0.629, 0.5723, 0.8753], ["O", 0.8069, 0.337, 0.7044], ["Ta", 0.367, 0.3484, 0.6622], ["Ta", 0.8724, 0.3847, 0.6672], ["O", 0.3462, 0.1907, 0.9632], ["Zr", 0.7792, 0.9254, 0.7808], ["O", 0.9557, 0.4673, 0.9613], ["Ta", 0.1529, 0.3546, 0.7115], ["Ta", 0.6472, 0.0115, 0.9402], ["O", 0.9847, 0.0161, 0.8538], ["Zr", 0.8609, 0.9093, 0.8908], ["O", 0.1505, 0.8422, 0.634], ["O", 0.86, 0.7022, 0.6414], ["O", 0.1734, 0.8396, 0.9609], ["O", 0.5117, 0.3796, 0.6887], ["O", 0.1852, 0.077, 0.7286], ["O", 0.6472, 0.8977, 0.7461], ["O", 0.6003, 0.7752, 0.8004], ["O", 0.2238, 0.7901, 0.6819], ["O", 0.7987, 0.1422, 0.9612], ["O", 0.4765, 0.4909, 0.6376], ["Zr", 0.526, 0.6627, 0.9363], ["O", 0.1727, 0.3085, 0.6361], ["O", 0.0145, 0.4769, 0.7703], ["O", 0.4541, 0.5002, 0.8436], ["O", 0.5333, 0.8356, 0.9126], ["O", 0.0602, 0.7232, 0.7448], ["O", 0.0054, 0.6448, 0.9158], ["O", 0.7521, 0.9937, 0.8663], ["O", 0.0004, 0.1765, 0.7273], ["Zr", 0.5518, 0.9182, 0.8745], ["O", 0.1322, 0.3009, 0.9606], ["O", 0.4727, 0.9738, 0.6391], ["O", 0.9226, 0.0862, 0.9143], ["O", 0.6693, 0.8267, 0.6373], ["O", 0.7232, 0.348, 0.6421], ["O", 0.8385, 0.0972, 0.803], ["O", 0.586, 0.7336, 0.8607], ["O", 0.4955, 0.0756, 0.8573], ["O", 0.2721, 0.7341, 0.7842], ["O", 0.1095, 0.3096, 0.8456], ["Ta", 0.0872, 0.1495, 0.9371], ["O", 0.2462, 0.2117, 0.9146], ["O", 0.3168, 0.2178, 0.8547], ["Zr", 0.9387, 0.5106, 0.7334], ["Zr", 0.2155, 0.5373, 0.7674], ["O", 0.5129, 0.8234, 0.6893], ["O", 0.8406, 0.659, 0.9612], ["O", 0.6412, 0.4184, 0.8548], ["O", 0.7626, 0.5278, 0.7357], ["Ta", 0.5889, 0.4827, 0.7239], ["Ta", 0.1282, 0.8297, 0.9233], ["O", 0.2467, 0.2407, 0.7991], ["O", 0.6643, 0.851, 0.9592], ["O", 0.7339, 0.4506, 0.9064]]}, "structure_after_r2scan": {"lattice_angstrom": [[9.567, 5.524, 0.0], [-9.567, 5.524, 0.0], [0.0, 0.0, 46.816]], "sites_fractional": [["Ga", 0.0042, 0.5077, 0.6012], ["Ga", 0.1694, 0.8355, 0.5971], ["Ga", 0.0004, 0.0009, 0.5961], ["Ga", 0.169, 0.3337, 0.5979], ["Ga", 0.3339, 0.6664, 0.5978], ["Ga", 0.3353, 0.1686, 0.6005], ["Ga", 0.5011, 0.5005, 0.5989], ["Ga", 0.6675, 0.835, 0.5985], ["Ga", 0.4989, 0.9995, 0.5999], ["Ga", 0.6734, 0.3353, 0.6031], ["Ga", 0.837, 0.6697, 0.6004], ["Ga", 0.8345, 0.1703, 0.599], ["N", 0.1679, 0.6673, 0.5847], ["N", 0.3357, 0.0041, 0.5856], ["N", 0.17, 0.1674, 0.5846], ["N", 0.3348, 0.5005, 0.5851], ["N", 0.5007, 0.8345, 0.5853], ["N", 0.5065, 0.3344, 0.5871], ["N", 0.6693, 0.6667, 0.5861], ["N", 0.8325, 0.0037, 0.5847], ["N", 0.6662, 0.1673, 0.587], ["N", 0.8351, 0.5024, 0.5869], ["N", 0.0008, 0.8337, 0.5849], ["N", 0.0027, 0.3393, 0.5863], ["Ga", 0.1661, 0.6658, 0.5436], ["Ga", 0.3341, 0.0013, 0.544], ["Ga", 0.168, 0.167, 0.5434], ["Ga", 0.3336, 0.5001, 0.5436], ["Ga", 0.5002, 0.8339, 0.5438], ["Ga", 0.5016, 0.3332, 0.5449], ["Ga", 0.6674, 0.6664, 0.5442], ["Ga", 0.8326, 0.0007, 0.5434], ["Ga", 0.6663, 0.1671, 0.5447], ["Ga", 0.8332, 0.5, 0.5449], ["Ga", 0.9996, 0.8326, 0.5435], ["Ga", 0.0005, 0.3348, 0.5443], ["N", 0.0, 0.5, 0.5302], ["N", 0.1667, 0.8333, 0.5302], ["N", 0.0, 0.0, 0.5302], ["N", 0.1667, 0.3333, 0.5302], ["N", 0.3333, 0.6667, 0.5302], ["N", 0.3333, 0.1667, 0.5302], ["N", 0.5, 0.5, 0.5302], ["N", 0.6667, 0.8333, 0.5302], ["N", 0.5, 0.0, 0.5302], ["N", 0.6667, 0.3333, 0.5302], ["N", 0.8333, 0.6667, 0.5302], ["N", 0.8333, 0.1667, 0.5302], ["Ga", 0.0, 0.5, 0.4884], ["Ga", 0.1667, 0.8333, 0.4884], ["Ga", 0.0, 0.0, 0.4884], ["Ga", 0.1667, 0.3333, 0.4884], ["Ga", 0.3333, 0.6667, 0.4884], ["Ga", 0.3333, 0.1667, 0.4884], ["Ga", 0.5, 0.5, 0.4884], ["Ga", 0.6667, 0.8333, 0.4884], ["Ga", 0.5, 0.0, 0.4884], ["Ga", 0.6667, 0.3333, 0.4884], ["Ga", 0.8333, 0.6667, 0.4884], ["Ga", 0.8333, 0.1667, 0.4884], ["N", 0.1667, 0.6667, 0.4747], ["N", 0.3333, 1.0, 0.4747], ["N", 0.1667, 0.1667, 0.4747], ["N", 0.3333, 0.5, 0.4747], ["N", 0.5, 0.8333, 0.4747], ["N", 0.5, 0.3333, 0.4747], ["N", 0.6667, 0.6667, 0.4747], ["N", 0.8333, 1.0, 0.4747], ["N", 0.6667, 0.1667, 0.4747], ["N", 0.8333, 0.5, 0.4747], ["N", 0.0, 0.8333, 0.4747], ["N", 1.0, 0.3333, 0.4747], ["Ga", 0.1667, 0.6667, 0.4329], ["Ga", 0.3333, 1.0, 0.4329], ["Ga", 0.1667, 0.1667, 0.4329], ["Ga", 0.3333, 0.5, 0.4329], ["Ga", 0.5, 0.8333, 0.4329], ["Ga", 0.5, 0.3333, 0.4329], ["Ga", 0.6667, 0.6667, 0.4329], ["Ga", 0.8333, 1.0, 0.4329], ["Ga", 0.6667, 0.1667, 0.4329], ["Ga", 0.8333, 0.5, 0.4329], ["Ga", 0.0, 0.8333, 0.4329], ["Ga", 1.0, 0.3333, 0.4329], ["N", 0.0, 0.5, 0.4192], ["N", 0.1667, 0.8333, 0.4192], ["N", 0.0, 0.0, 0.4192], ["N", 0.1667, 0.3333, 0.4192], ["N", 0.3333, 0.6667, 0.4192], ["N", 0.3333, 0.1667, 0.4192], ["N", 0.5, 0.5, 0.4192], ["N", 0.6667, 0.8333, 0.4192], ["N", 0.5, 0.0, 0.4192], ["N", 0.6667, 0.3333, 0.4192], ["N", 0.8333, 0.6667, 0.4192], ["N", 0.8333, 0.1667, 0.4192], ["Ga", 0.0, 0.5, 0.3774], ["Ga", 0.1667, 0.8333, 0.3774], ["Ga", 0.0, 0.0, 0.3774], ["Ga", 0.1667, 0.3333, 0.3774], ["Ga", 0.3333, 0.6667, 0.3774], ["Ga", 0.3333, 0.1667, 0.3774], ["Ga", 0.5, 0.5, 0.3774], ["Ga", 0.6667, 0.8333, 0.3774], ["Ga", 0.5, 0.0, 0.3774], ["Ga", 0.6667, 0.3333, 0.3774], ["Ga", 0.8333, 0.6667, 0.3774], ["Ga", 0.8333, 0.1667, 0.3774], ["N", 0.1667, 0.6667, 0.3637], ["N", 0.3333, 1.0, 0.3637], ["N", 0.1667, 0.1667, 0.3637], ["N", 0.3333, 0.5, 0.3637], ["N", 0.5, 0.8333, 0.3637], ["N", 0.5, 0.3333, 0.3637], ["N", 0.6667, 0.6667, 0.3637], ["N", 0.8333, 1.0, 0.3637], ["N", 0.6667, 0.1667, 0.3637], ["N", 0.8333, 0.5, 0.3637], ["N", 0.0, 0.8333, 0.3637], ["N", 1.0, 0.3333, 0.3637], ["H", 0.3333, 1.0, 0.342], ["H", 0.1667, 0.1667, 0.342], ["H", 0.3333, 0.5, 0.342], ["H", 0.5, 0.8333, 0.342], ["H", 0.6667, 0.6667, 0.342], ["H", 0.6667, 0.1667, 0.342], ["H", 0.8333, 0.5, 0.342], ["H", 0.0, 0.8333, 0.342], ["H", 1.0, 0.3333, 0.342], ["Ga", 0.997, 0.4958, 0.0001], ["Ga", 0.1648, 0.8327, 0.9995], ["Ga", 0.9993, 0.9972, 0.0023], ["Ga", 0.1595, 0.323, 0.9966], ["Ga", 0.3336, 0.6628, 0.9973], ["Ga", 0.3333, 0.168, 0.0003], ["Ga", 0.4998, 0.5, 0.0018], ["Ga", 0.6658, 0.8353, 0.9997], ["Ga", 0.4982, 0.9983, 0.0007], ["Ga", 0.6652, 0.3341, 0.0011], ["Ga", 0.833, 0.6666, 0.0014], ["Ga", 0.8311, 0.1662, 0.0007], ["N", 0.1666, 0.6646, 0.0118], ["N", 0.3316, 0.9993, 0.0131], ["N", 0.1658, 0.1652, 0.0139], ["N", 0.3262, 0.492, 0.0122], ["N", 0.4969, 0.8302, 0.0136], ["N", 0.5002, 0.3339, 0.0148], ["N", 0.6677, 0.67, 0.0139], ["N", 0.8323, 0.9995, 0.014], ["N", 0.6647, 0.1674, 0.014], ["N", 0.833, 0.4997, 0.0145], ["N", 0.9995, 0.8308, 0.0146], ["N", 0.0001, 0.3311, 0.013], ["Ga", 0.1673, 0.6665, 0.0544], ["Ga", 0.3331, 0.0001, 0.0551], ["Ga", 0.1671, 0.1677, 0.0553], ["Ga", 0.3312, 0.4984, 0.0545], ["Ga", 0.4993, 0.8324, 0.0551], ["Ga", 0.5001, 0.3334, 0.0559], ["Ga", 0.6671, 0.6677, 0.0555], ["Ga", 0.8327, 0.9996, 0.0556], ["Ga", 0.6664, 0.1669, 0.0556], ["Ga", 0.8334, 0.4999, 0.0558], ["Ga", 0.0002, 0.8328, 0.0559], ["Ga", 0.0008, 0.3331, 0.055], ["N", 0.0, 0.5, 0.0691], ["N", 0.1667, 0.8333, 0.0691], ["N", 0.0, 0.0, 0.0691], ["N", 0.1667, 0.3333, 0.0691], ["N", 0.3333, 0.6667, 0.0691], ["N", 0.3333, 0.1667, 0.0691], ["N", 0.5, 0.5, 0.0691], ["N", 0.6667, 0.8333, 0.0691], ["N", 0.5, 0.0, 0.0691], ["N", 0.6667, 0.3333, 0.0691], ["N", 0.8333, 0.6667, 0.0691], ["N", 0.8333, 0.1667, 0.0691], ["Ga", 0.0, 0.5, 0.111], ["Ga", 0.1667, 0.8333, 0.111], ["Ga", 0.0, 0.0, 0.111], ["Ga", 0.1667, 0.3333, 0.111], ["Ga", 0.3333, 0.6667, 0.111], ["Ga", 0.3333, 0.1667, 0.111], ["Ga", 0.5, 0.5, 0.111], ["Ga", 0.6667, 0.8333, 0.111], ["Ga", 0.5, 0.0, 0.111], ["Ga", 0.6667, 0.3333, 0.111], ["Ga", 0.8333, 0.6667, 0.111], ["Ga", 0.8333, 0.1667, 0.111], ["N", 0.1667, 0.6667, 0.1246], ["N", 0.3333, 1.0, 0.1246], ["N", 0.1667, 0.1667, 0.1246], ["N", 0.3333, 0.5, 0.1246], ["N", 0.5, 0.8333, 0.1246], ["N", 0.5, 0.3333, 0.1246], ["N", 0.6667, 0.6667, 0.1246], ["N", 0.8333, 1.0, 0.1246], ["N", 0.6667, 0.1667, 0.1246], ["N", 0.8333, 0.5, 0.1246], ["N", 0.0, 0.8333, 0.1246], ["N", 1.0, 0.3333, 0.1246], ["Ga", 0.1667, 0.6667, 0.1664], ["Ga", 0.3333, 1.0, 0.1664], ["Ga", 0.1667, 0.1667, 0.1664], ["Ga", 0.3333, 0.5, 0.1664], ["Ga", 0.5, 0.8333, 0.1664], ["Ga", 0.5, 0.3333, 0.1664], ["Ga", 0.6667, 0.6667, 0.1664], ["Ga", 0.8333, 1.0, 0.1664], ["Ga", 0.6667, 0.1667, 0.1664], ["Ga", 0.8333, 0.5, 0.1664], ["Ga", 0.0, 0.8333, 0.1664], ["Ga", 1.0, 0.3333, 0.1664], ["N", 0.0, 0.5, 0.1801], ["N", 0.1667, 0.8333, 0.1801], ["N", 0.0, 0.0, 0.1801], ["N", 0.1667, 0.3333, 0.1801], ["N", 0.3333, 0.6667, 0.1801], ["N", 0.3333, 0.1667, 0.1801], ["N", 0.5, 0.5, 0.1801], ["N", 0.6667, 0.8333, 0.1801], ["N", 0.5, 0.0, 0.1801], ["N", 0.6667, 0.3333, 0.1801], ["N", 0.8333, 0.6667, 0.1801], ["N", 0.8333, 0.1667, 0.1801], ["Ga", 0.0, 0.5, 0.2219], ["Ga", 0.1667, 0.8333, 0.2219], ["Ga", 0.0, 0.0, 0.2219], ["Ga", 0.1667, 0.3333, 0.2219], ["Ga", 0.3333, 0.6667, 0.2219], ["Ga", 0.3333, 0.1667, 0.2219], ["Ga", 0.5, 0.5, 0.2219], ["Ga", 0.6667, 0.8333, 0.2219], ["Ga", 0.5, 0.0, 0.2219], ["Ga", 0.6667, 0.3333, 0.2219], ["Ga", 0.8333, 0.6667, 0.2219], ["Ga", 0.8333, 0.1667, 0.2219], ["N", 0.1667, 0.6667, 0.2356], ["N", 0.3333, 1.0, 0.2356], ["N", 0.1667, 0.1667, 0.2356], ["N", 0.3333, 0.5, 0.2356], ["N", 0.5, 0.8333, 0.2356], ["N", 0.5, 0.3333, 0.2356], ["N", 0.6667, 0.6667, 0.2356], ["N", 0.8333, 1.0, 0.2356], ["N", 0.6667, 0.1667, 0.2356], ["N", 0.8333, 0.5, 0.2356], ["N", 0.0, 0.8333, 0.2356], ["N", 1.0, 0.3333, 0.2356], ["H", 0.3333, 1.0, 0.2574], ["H", 0.1667, 0.1667, 0.2574], ["H", 0.3333, 0.5, 0.2574], ["H", 0.5, 0.8333, 0.2574], ["H", 0.6667, 0.6667, 0.2574], ["H", 0.6667, 0.1667, 0.2574], ["H", 0.8333, 0.5, 0.2574], ["H", 0.0, 0.8333, 0.2574], ["H", 1.0, 0.3333, 0.2574], ["O", 0.3102, 0.4454, 0.6911], ["Ta", 0.9686, 0.8514, 0.8369], ["Ta", 0.29, 0.0941, 0.8796], ["O", 0.5266, 0.518, 0.9628], ["O", 0.1037, 0.479, 0.7237], ["O", 0.3233, 0.6686, 0.6372], ["O", 0.6444, 0.6726, 0.6961], ["O", 0.3979, 0.7797, 0.8481], ["Zr", 0.6429, 0.2747, 0.8769], ["O", 0.4538, 0.2236, 0.9026], ["O", 0.2528, 0.9935, 0.7783], ["O", 0.6659, 0.3604, 0.9613], ["O", 0.8636, 0.1997, 0.6388], ["O", 0.8711, 0.9977, 0.6839], ["Zr", 0.8603, 0.1417, 0.8396], ["Zr", 0.4918, 0.3423, 0.9378], ["O", 0.7881, 0.2598, 0.855], ["Ta", 0.9992, 0.1572, 0.657], ["O", 0.6908, 0.7009, 0.9092], ["O", 0.5245, 0.5771, 0.7435], ["O", 0.3383, 0.1896, 0.6396], ["Ta", 0.9962, 0.9968, 0.7166], ["O", 0.8419, 0.7256, 0.8627], ["O", 0.1472, 0.1856, 0.6845], ["Ta", 0.2491, 0.3399, 0.8309], ["O", 0.2317, 0.3566, 0.7495], ["O", 0.0037, 0.9849, 0.9631], ["O", 0.6304, 0.1073, 0.9074], ["O", 0.0041, 0.3144, 0.6804], ["O", 0.973, 0.8953, 0.9114], ["Ta", 0.521, 0.7282, 0.7209], ["O", 0.2529, 0.9171, 0.9022], ["Zr", 0.7796, 0.7977, 0.6653], ["O", 0.351, 0.6693, 0.7384], ["O", 0.886, 0.8917, 0.7458], ["O", 0.8805, 0.8691, 0.804], ["O", 0.3024, 0.5159, 0.8067], ["Ta", 0.1465, 0.7979, 0.7798], ["O", 0.9772, 0.0039, 0.6348], ["O", 0.1497, 0.9575, 0.854], ["O", 0.0354, 0.7525, 0.8126], ["O", 0.4559, 0.4784, 0.9098], ["Ta", 0.0366, 0.7241, 0.6655], ["Ta", 0.8412, 0.5129, 0.9411], ["O", 0.3591, 0.65, 0.9592], ["Ta", 0.3622, 0.816, 0.6604], ["O", 0.0013, 0.5343, 0.6409], ["Ta", 0.463, 0.6764, 0.8294], ["Zr", 0.2853, 0.1807, 0.7621], ["O", 0.9837, 0.8407, 0.6871], ["O", 0.9418, 0.56, 0.6888], ["O", 0.4749, 0.3054, 0.7478], ["O", 0.5165, 0.0011, 0.9616], ["Zr", 0.5992, 0.5497, 0.8766], ["O", 0.7943, 0.3261, 0.704], ["Ta", 0.3582, 0.3399, 0.662], ["Ta", 0.8634, 0.3711, 0.6674], ["O", 0.3509, 0.204, 0.9621], ["Zr", 0.7605, 0.9095, 0.7786], ["O", 0.9542, 0.4651, 0.9613], ["Ta", 0.1427, 0.3397, 0.7126], ["Ta", 0.66, 0.014, 0.9395], ["O", 0.928, 0.9975, 0.8542], ["Zr", 0.7876, 0.8766, 0.8861], ["O", 0.1742, 0.8241, 0.6361], ["O", 0.8646, 0.6977, 0.6406], ["O", 0.1529, 0.8366, 0.9605], ["O", 0.5001, 0.364, 0.6887], ["O", 0.1797, 0.064, 0.7296], ["O", 0.6384, 0.8798, 0.7421], ["O", 0.5807, 0.768, 0.7991], ["O", 0.2081, 0.776, 0.6856], ["O", 0.8068, 0.1434, 0.962], ["O", 0.4708, 0.4835, 0.6379], ["Zr", 0.5108, 0.6579, 0.9362], ["O", 0.1674, 0.3034, 0.637], ["O", 0.0073, 0.4734, 0.7713], ["O", 0.4149, 0.4985, 0.8498], ["O", 0.5469, 0.8416, 0.9109], ["O", 0.0464, 0.7138, 0.7466], ["O", 0.9909, 0.6377, 0.9144], ["O", 0.6916, 0.9849, 0.8627], ["O", 0.9942, 0.1594, 0.7283], ["Zr", 0.5067, 0.9367, 0.8774], ["O", 0.1114, 0.2655, 0.9575], ["O", 0.4722, 0.975, 0.639], ["O", 0.8564, 0.0477, 0.9153], ["O", 0.671, 0.8225, 0.637], ["O", 0.7169, 0.34, 0.642], ["O", 0.8077, 0.0816, 0.7998], ["O", 0.6143, 0.7257, 0.8565], ["O", 0.4571, 0.0819, 0.8626], ["O", 0.2603, 0.7248, 0.7861], ["O", 0.0715, 0.2925, 0.8416], ["Ta", 0.0362, 0.1071, 0.9339], ["O", 0.1847, 0.1372, 0.9089], ["O", 0.2963, 0.2345, 0.856], ["Zr", 0.9293, 0.5027, 0.7345], ["Zr", 0.21, 0.5336, 0.7667], ["O", 0.4848, 0.8085, 0.6872], ["O", 0.8434, 0.6555, 0.9614], ["O", 0.6181, 0.4086, 0.8544], ["O", 0.7514, 0.5151, 0.7364], ["Ta", 0.5756, 0.4633, 0.7241], ["Ta", 0.0884, 0.8264, 0.9238], ["O", 0.2333, 0.232, 0.7997], ["O", 0.657, 0.8441, 0.9598], ["O", 0.7065, 0.4352, 0.909]]}, "definitions": "The barrier for holes is the channel's valence edge less the insulator's, and that for electrons is the insulator's conduction edge less the channel's. By our own rule, the glass's valence edge passes over one filled level for every 20 anions, which in oxides usually puts it 0.2 to 0.7 eV under the highest, and with nitrogen can put it further. Its conduction edge passes over up to as many empty levels that are spread over fewer than ten atoms.", "run_times": ["r²SCAN and HSE06 on the channel's crystal (4 atoms): 11 s on 16 vCPUs (Intel Xeon).", "melt, quench and vibrations of the glass with PET-MAD, 6 runs (99 atoms): 1,758 to 2,033 s each on 4 vCPUs (AMD EPYC).", "r²SCAN relaxation of the glass in the DFT code, 6 runs (99 atoms): 160 to 727 s each on 16 vCPUs (AMD EPYC, Intel Xeon).", "levels of the glass in the DFT code, once with HSE06 and twice with dielectric-dependent PBE0, 6 runs (99 atoms): 276 to 419 s each on 16 vCPUs (AMD EPYC, Intel Xeon).", "melt and quench of the insulator on the channel with PET-MAD, 10 runs (276 atoms): 641 to 2,430 s each on 16 vCPUs (AMD EPYC, Intel Xeon).", "r²SCAN relaxation of the stack in the DFT code, 10 runs (366 atoms): 401 to 591 s each on 16 vCPUs (AMD EPYC, Intel Xeon)."]}